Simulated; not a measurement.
{"formula": "BiAsO4", "space_group": "I4_1/a", "property": "Raman spectrum", "method": {"name": "harmonic modes at Γ, from force constants, Born charges and Raman tensors by perturbation theory in r²SCAN, with Placzek's formula for a powder's areas at 532 nm and 300 K, off resonance", "program": "The DFT code, with our own scripts for the modes, their symmetries and their areas", "known_error": "In our tests on 40 insulators, half of 110 measured Raman lines were met within 1.4%, and nine in ten within 7%; the line of largest area was the one that is measured strongest in 8 of 10 crystals (whose spectra we took from memory), and no efficiency was set against a measured one."}, "notes": ["Strongest means of largest area. Widths aren't calculated, and a narrow line may stand taller.", "Only a few kinds of bond are examined in naming a mode's motion, so it may also stretch others.", "The vibrations are calculated without spin–orbit coupling, which can shift them with such heavy atoms.", "The remaining notes are on the crystal's structure and ground state.", "With spin–orbit coupling a gap in r²SCAN is usually too narrow, so it needn't be nearer the real one than the gap without."], "values": {"lines_allowed_by_symmetry": 13, "strongest_line_cm-1": 808, "strongest_line_percent_of_area": 37, "strongest_line_efficiency_1e-9_per_cm_per_sr": 380, "total_efficiency_1e-9_per_cm_per_sr": 1000, "lines": [{"frequency_cm-1": 77, "symmetry": "Eg", "area_percent_of_strongest": 6, "kinetic_energy_and_motion": "Bi 95%"}, {"frequency_cm-1": 103, "symmetry": "Bg", "area_percent_of_strongest": 6, "kinetic_energy_and_motion": "Bi 92%"}, {"frequency_cm-1": 157, "symmetry": "Bg", "area_percent_of_strongest": 6, "kinetic_energy_and_motion": "As 59%, O 34%; shifts AsO₄ groups"}, {"frequency_cm-1": 162, "symmetry": "Eg", "area_percent_of_strongest": 3, "kinetic_energy_and_motion": "O 65%, As 32%; shifts AsO₄ groups"}, {"frequency_cm-1": 226, "symmetry": "Ag", "area_percent_of_strongest": 6, "kinetic_energy_and_motion": "O 100%; turns AsO₄ groups"}, {"frequency_cm-1": 263, "symmetry": "Eg", "area_percent_of_strongest": 5, "kinetic_energy_and_motion": "O 68%, As 31%; turns AsO₄ groups"}, {"frequency_cm-1": 355, "symmetry": "Ag", "area_percent_of_strongest": 41, "kinetic_energy_and_motion": "O 100%; bends AsO₄ groups"}, {"frequency_cm-1": 366, "symmetry": "Bg", "area_percent_of_strongest": 7, "kinetic_energy_and_motion": "O 98%; bends AsO₄ groups"}, {"frequency_cm-1": 411, "symmetry": "Eg", "area_percent_of_strongest": 25, "kinetic_energy_and_motion": "O 85%; bends AsO₄ groups"}, {"frequency_cm-1": 454, "symmetry": "Bg", "area_percent_of_strongest": 8, "kinetic_energy_and_motion": "O 90%; bends AsO₄ groups"}, {"frequency_cm-1": 719, "symmetry": "Bg", "area_percent_of_strongest": 26, "kinetic_energy_and_motion": "O 77%, As 23%; stretches As–O antisymmetrically"}, {"frequency_cm-1": 752, "symmetry": "Eg", "area_percent_of_strongest": 31, "kinetic_energy_and_motion": "O 81%, As 19%; stretches As–O antisymmetrically"}, {"frequency_cm-1": 808, "symmetry": "Ag", "area_percent_of_strongest": 100, "kinetic_energy_and_motion": "O 100%; stretches As–O symmetrically"}], "optical_modes_by_where_symmetry_allows_them": {"Raman": "3Ag + 5Bg + 5Eg", "infrared": "4Au + 4Eu", "neither Raman nor infrared": "3Bu"}, "mean_electronic_permittivity": 4.97}, "structure": {"origin_choice": 2, "cell": {"a": 5.096, "c": 11.702}, "sites": [["Bi", "4a", 0, 0.25, 0.125], ["As", "4b", 0, 0.25, 0.625], ["O", "16f", 0.14, 0.0044, 0.7023]], "relaxed_in": "r²SCAN", "starting_structure": "a calculated one from the Materials Project"}, "ground_state": {"method": "r²SCAN", "program": "dft", "energy_above_hull_meV_per_atom": 0, "magnetic_order": "none"}, "notes_on_the_results": {"notes": ["In the vibration at 808 cm⁻¹, with the largest move of an atom taken as 0.1 Å, the first-order changes of length include +0.10 Å for As–O (1.70 Å long) and −0.07 to −0.05 Å for Bi–O (2.42 to 2.51 Å long, and changing most at 2.51).", "A separate calculation of its harmonic spectrum, by frozen waves, found no imaginary mode at its own wavevectors.", "The remaining notes are on the crystal's structure and ground state.", "Without spin–orbit coupling, a wide gap in r²SCAN of an oxide of Bi is typically within about 10% of the measured edge of absorption."]}, "run_times": {"this_property": ["r²SCAN DFPT Γ-point phonons, permittivity and Born charges with their ground state (12 atoms, 75 k-points, further k-points of its own for the field's response): 19 s on 16 vCPUs (AMD EPYC).", "r²SCAN DFPT Raman tensors and χ⁽²⁾ with their ground state (12 atoms, 3×3×3 k-mesh, 5×5×5 k-mesh for the density and further k-points of its own for the field's response): 40 s on 16 vCPUs (Intel Xeon).", "Together these used 16 vCPU-minutes."]}}